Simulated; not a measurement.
{"formula": "Ta3W", "space_group": "Cmcm", "property": "electric field gradients and quadrupole couplings", "method": {"name": "r²SCAN", "program": "dft", "known_error": "In our tests on 74 crystals, 83 quadrupole couplings of various elements lay typically 10% from the measured ones, and within 25% four times in five, though small ones can be far off."}, "notes": ["The gradients are for atoms at rest. Vzz is the tensor's principal value of largest size. A coupling is the size of eQVzz/h, for the isotope's tabulated quadrupole moment Q (Stone, IAEA, INDC(NDS)-0833, 2021). A site's number counts its element's sites in the structure's order.", "Spin–orbit coupling is left out, which can move the gradients at and beside Ta and W. In our tests it moved some heavy elements' by next to nothing, and Bi's in Bi₂Se₃ by over half.", "We haven't compared a gradient at W with measurement, so the known error doesn't cover it."], "caution": "Some of these results are doubtful; see the notes after them.", "values": {"sites": {"Ta1": {"Vzz_1e21_V_per_m2": 2.4, "asymmetry": 0.88, "Vzz_axis": "along a", "isotope": "181Ta", "quadrupole_coupling_size_MHz": 184, "highest_NQR_line_MHz": 36.1}, "Ta2": {"Vzz_1e21_V_per_m2": 3.86, "asymmetry": 0.76, "Vzz_axis": "towards a neighbouring Ta", "isotope": "181Ta", "quadrupole_coupling_size_MHz": 296, "highest_NQR_line_MHz": 59.4}, "W": {"Vzz_1e21_V_per_m2": 2.6, "asymmetry": 0.69}}}, "structure": {"cell": {"a": 6.546, "b": 9.225, "c": 4.612}, "sites": [["Ta", "4c", 0, 0.1205, 0.25], ["Ta", "8g", 0.244, 0.3748, 0.25], ["W", "4c", 0, 0.6272, 0.25]], "relaxed_in": "r²SCAN", "starting_structure": "a calculated one from the Alexandria database"}, "ground_state": {"method": "r²SCAN", "program": "dft", "energy_above_hull_meV_per_atom": 19, "magnetic_order": "none"}, "notes_on_the_results": {"notes": ["At Ta1, a coarser mesh of k-points changes the gradient by 6%.", "At Ta2, a coarser mesh of k-points changes the gradient by 6%.", "By Löwdin's projections, Ta1's d orbitals hold 4.13 electrons, and dxy + dx²−y² − (dxz + dyz)/2 − dz² is −0.01, with z along the axis of Vzz; Ta2's d orbitals hold 4.11 electrons, and dxy + dx²−y² − (dxz + dyz)/2 − dz² is −0.04, with z along the axis of Vzz. These counts move charge from anions to cations, so they compare only between sites with like neighbours, and to about 0.03 electron. A positive imbalance makes Vzz more positive, but uneven p orbitals, which aren't counted, often outweigh it.", "At W, a coarser mesh of k-points may change the gradient by up to a quarter, or by 0.04 × 10²¹ V/m² where it is small.", "Where the asymmetry is near 1, Vzz's sign and axis say little.", "The remaining notes are on the crystal's structure and ground state.", "The crystal lies 19 meV per atom above another structure of this formula, one from Alexandria in space group Immm."]}, "run_times": {"this_property": ["r²SCAN single point with electric field gradients, 2 runs (8 atoms): 7 s (1,408 k-points) and 11 s (2,808 k-points) on 16 vCPUs (AMD EPYC).", "r²SCAN single point (8 atoms, 648 k-points): 25 s on 4 vCPUs (AMD EPYC).", "Together these used 6.5 vCPU-minutes."]}}